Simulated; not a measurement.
{"formula": "C12H14N4O6", "space_group": "P-1", "property": "spin–orbit splittings at the band edges", "method": {"name": "r²SCAN with spin–orbit coupling", "program": "dft", "known_error": "In our tests on 11 semiconductors with no atom heavier than tellurium, r²SCAN's split-off energies were typically 5% under the measured ones (in Carrier and Wei, arXiv:cond-mat/0403409), while its gaps are usually too narrow, and its spin splittings have had only one test against measurement (Sakano et al., arXiv:1205.3005)."}, "notes": ["The bands, and so the gap, were made self-consistent with spin–orbit coupling, with no atom moved.", "The crystal has an inversion, which with time reversal keeps every level twofold, so no band's spins are split.", "Coordinates of k are in the reciprocal axes of the conventional cell.", "The remaining notes are on the crystal's structure and ground state.", "In a crystal of molecules, the gap in r²SCAN+rVV10 was typically 35 to 45% narrower than by G₀W₀ in our tests."], "values": {"r²SCAN_gap_without_the_coupling_eV": 2.81, "r²SCAN_gap_with_the_coupling_eV": 2.81, "valence_top_at": "Γ", "conduction_bottom_at": "zone-boundary point k = (0.5, 0.5, 0.5)", "valence_spin_splitting_meV": 0, "valence_spin_splitting_coefficient_α_eV_Å": 0, "conduction_spin_splitting_meV": 0, "conduction_spin_splitting_coefficient_α_eV_Å": 0}, "structure": {"cell": {"a": 7.616, "b": 7.906, "c": 11.952, "alpha": 78.5, "beta": 77.62, "gamma": 70.61}, "sites": [["C", "2i", 0.0212, 0.3926, 0.3031], ["C", "2i", 0.0261, 0.7366, 0.492], ["C", "2i", 0.0776, 0.2608, 0.3984], ["C", "2i", 0.1335, 0.7287, 0.9373], ["C", "2i", 0.1421, 0.8307, 0.8182], ["C", "2i", 0.2152, 0.0299, 0.516], ["C", "2i", 0.2184, 0.3244, 0.7521], ["C", "2i", 0.2297, 0.7289, 0.0181], ["C", "2i", 0.2531, 0.4628, 0.5524], ["C", "2i", 0.2945, 0.6063, 0.3491], ["C", "2i", 0.3457, 0.8492, 0.0055], ["C", "2i", 0.3861, 0.0532, 0.313], ["H", "2i", 0.017, 0.0359, 0.7184], ["H", "2i", 0.0485, 0.6375, 0.9522], ["H", "2i", 0.1156, 0.3409, 0.8306], ["H", "2i", 0.1985, 0.6301, 0.2881], ["H", "2i", 0.2253, 0.6353, 0.0975], ["H", "2i", 0.2389, 0.1944, 0.7261], ["H", "2i", 0.3171, 0.9068, 0.5473], ["H", "2i", 0.3307, 0.0317, 0.2421], ["H", "2i", 0.3511, 0.3322, 0.7674], ["H", "2i", 0.359, 0.7147, 0.3306], ["H", "2i", 0.4039, 0.4773, 0.3421], ["H", "2i", 0.4563, 0.1572, 0.2823], ["H", "2i", 0.4841, 0.9284, 0.3475], ["H", "2i", 0.4762, 0.1038, 0.9217], ["O", "2i", 0.0007, 0.9796, 0.8036], ["O", "2i", 0.1024, 0.3951, 0.2024], ["O", "2i", 0.2662, 0.7684, 0.7408], ["O", "2i", 0.3495, 0.9738, 0.9252], ["O", "2i", 0.3962, 0.3364, 0.5333], ["O", "2i", 0.4464, 0.8105, 0.0894], ["N", "2i", 0.0583, 0.1196, 0.5815], ["N", "2i", 0.1448, 0.4704, 0.6626], ["N", "2i", 0.1895, 0.6025, 0.4663], ["N", "2i", 0.232, 0.1095, 0.4061]], "relaxed_in": "r²SCAN+rVV10", "starting_structure": "a measured one from the Crystallography Open Database"}, "ground_state": {"method": "r²SCAN+rVV10", "program": "dft", "energy_above_hull_meV_per_atom": 200, "magnetic_order": "none"}, "notes_on_the_results": {"notes": ["Without the coupling, neither edge is a threefold level that lies clear of the other bands, so no split-off energy is given.", "The remaining notes are on the crystal's structure and ground state.", "Its volume ends 7% smaller than in the measured structure from which it began. The calculation leaves out thermal and zero-point expansion."]}, "run_times": {"this_property": ["r²SCAN single point, 2 runs (72 atoms): 12 s (18 k-points) and 59 s (75 k-points) on 16 vCPUs (Intel Xeon).", "r²SCAN single point with band energies, 2 runs (72 atoms, 18 k-points): 29 s (bands at 60 k-points) and 38 s (bands at 88 k-points) on 16 vCPUs.", "r²SCAN+SOC single point with band energies (72 atoms, 18 k-points, with a search for the band edges over many further k-points): 29 s on 16 vCPUs (Intel Xeon).", "Together these used 45 vCPU-minutes."]}}